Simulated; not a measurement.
{"formula": "CsTlAgCl4", "space_group": "Cmcm", "property": "electric field gradients and quadrupole couplings", "method": {"name": "r²SCAN+rVV10", "program": "dft", "known_error": "In our tests on 74 crystals, 83 quadrupole couplings of various elements lay typically 10% from the measured ones, and within 25% four times in five, though small ones can be far off."}, "notes": ["The gradients are for atoms at rest. Vzz is the tensor's principal value of largest size. A coupling is the size of eQVzz/h, for the isotope's tabulated quadrupole moment Q (Stone, IAEA, INDC(NDS)-0833, 2021). A site's number counts its element's sites in the structure's order.", "Spin–orbit coupling is left out, which can move the gradients at and beside Tl. In our tests it moved some heavy elements' by next to nothing, and Bi's in Bi₂Se₃ by over half.", "We haven't compared a gradient at Tl with measurement, so the known error doesn't cover it."], "caution": "Some of these results are doubtful; see the notes after them.", "structure": {"cell": {"a": 7.094, "b": 16.418, "c": 7.104}, "sites": [["Cs", "4c", 0, 0.1037, 0.25], ["Tl", "4c", 0, 0.3892, 0.25], ["Ag", "4c", 0, 0.746, 0.25], ["Cl", "4c", 0, 0.5856, 0.25], ["Cl", "4c", 0, 0.9036, 0.25], ["Cl", "8d", 0.25, 0.25, 0]], "relaxed_in": "r²SCAN+rVV10", "starting_structure": "a calculated one from the Alexandria database"}, "values": {"sites": {"Cs": {"Vzz_1e21_V_per_m2": -0.72, "asymmetry": 0.0, "isotope": "133Cs", "quadrupole_coupling_size_MHz": 0.06, "highest_NQR_line_MHz": 0.013}, "Tl": {"Vzz_1e21_V_per_m2": -3.73, "asymmetry": 0.19}, "Ag": {"Vzz_1e21_V_per_m2": -4.9, "asymmetry": 0.01}, "Cl1": {"Vzz_1e21_V_per_m2": 10.8, "asymmetry": 0.27, "Vzz_axis": "along b (towards a neighbouring Ag)", "isotope": "35Cl", "quadrupole_coupling_size_MHz": 21.2, "highest_NQR_line_MHz": 10.7}, "Cl2": {"Vzz_1e21_V_per_m2": 9.39, "asymmetry": 0.33, "Vzz_axis": "along b (towards a neighbouring Ag)", "isotope": "35Cl", "quadrupole_coupling_size_MHz": 18.6, "highest_NQR_line_MHz": 9.45}, "Cl3": {"Vzz_1e21_V_per_m2": 19.4, "asymmetry": 0.18, "Vzz_axis": "towards a neighbouring Ag", "isotope": "35Cl", "quadrupole_coupling_size_MHz": 38.4, "highest_NQR_line_MHz": 19.3}}}, "ground_state": {"method": "r²SCAN+rVV10", "program": "dft", "energy_above_hull_meV_per_atom": 84, "magnetic_order": "none"}, "notes_on_the_results": {"notes": ["By Löwdin's projections, Cl1's p orbital along the axis of Vzz holds 1.73 electrons, and the two across it 1.88 each on average; Cl2's p orbital along the axis of Vzz holds 1.73 electrons, and the two across it 1.87 each on average; Cl3's p orbital along the axis of Vzz holds 1.65 electrons, and the two across it 1.89 each on average. These counts move charge from anions to cations, so they compare only between sites with like neighbours, and to about 0.03 electron. In our tests such counts followed large changes of a gradient, but not always those of about 10%.", "At Cs, Tl and Ag, a coarser mesh of k-points may change the gradient by up to a quarter, or by 0.04 × 10²¹ V/m² where it is small."]}, "run_times": {"this_property": ["r²SCAN+rVV10 single point with electric field gradients, 2 runs (14 atoms): 12 s (200 k-points) and 22 s (480 k-points) on 16 vCPUs.", "r²SCAN+rVV10 single point (14 atoms, 200 k-points): 24 s on 16 vCPUs (Intel Xeon).", "Together these used 15 vCPU-minutes."]}}